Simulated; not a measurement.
{"formula": "Ta4CoSi", "space_group": "I422", "property": "magnetic ground state among collinear orders", "method": {"name": "r²SCAN", "program": "dft", "known_error": "On metals of V to Ni other than oxides and halides in our tests, it told rightly whether a magnet has a net moment or is an antiferromagnet in 82 of 96, made strong magnets' net moments 14% too large on average, and gave moments to 13 of 22 that have no magnetic order. Its competing phases and elements may have used one too. Put on one zero, their energies agreed within 0.13 meV per atom in nine of ten, but about one magnetic run in fifty ended in another state."}, "notes": ["The moments are spins alone, and a site's is that within a sphere whose radius is about 0.4 of its atom's shortest bond.", "The values with spin–orbit coupling rest on a further run, with no atom moved and the spins started along c. All the others leave it out.", "Plain r²SCAN's moments in the antiferromagnetic metals that we tested were about right where the measured ones are large, but 1 to 2 μB too high where those are about 2 μB or less. Plain r²SCAN also gives moments, small or large, to many metals that have no magnetic order."], "caution": "Some of these results are doubtful; see the notes after them.", "structure": {"cell": {"a": 6.154, "c": 4.973}, "sites": [["Ta", "8j", 0.1605, 0.6605, 0.25], ["Co", "2a", 0, 0, 0], ["Si", "2b", 0, 0, 0.5]], "relaxed_in": "r²SCAN", "starting_structure": "a calculated one from the Open Quantum Materials Database"}, "values": {"magnetic_order": "antiferromagnetic", "kind_of_order_is_decided_in_this_method": true, "net_moment_μB_per_formula_unit": 0.0, "site_moments_μB": {"Co": [0.52, -0.52]}, "with_spin_orbit": {"sizes_of_spin_moments_μB": {"Co": 0.45}}, "without_it_on_the_same_k_points": {"sizes_of_spin_moments_μB": {"Co": 0.55}}, "list_of_orders": [{"order": "the ground state's order (spins opposed in none of the Co–Co pairs at 4.97 Å and all at 5.01 Å)", "energy_meV_per_magnetic_atom": -7.9}, {"order": "spins opposed in all of the Co–Co pairs at 4.97 Å and half at 5.01 Å", "energy_meV_per_magnetic_atom": -5.3}, {"order": "no moments", "energy_meV_per_magnetic_atom": 0}]}, "ground_state": {"method": "r²SCAN", "program": "dft", "energy_above_hull_meV_per_atom": 0}, "notes_on_the_results": {"notes": ["By their coarse meshes of k-points, the list's energies can be several meV off.", "Spins are parallel out to 4.97 Å, and opposed in all of the Co–Co pairs at 5.01 Å and in none at 6.15 Å. The spins form alternating (100) layers, 3.1 Å apart. DFT often gives a metal weak moments that the real one lacks, so this one's may not be real.", "This is the lowest state found from ten collinear starts. The list's distances and energies, per Co, are from rougher runs with fewer k-points, on the structure relaxed from parallel spins. With the full k-points, and relaxed only where that promised a gain, this state lies 6.3 meV per Co below the state without moments. Relaxing this order promised next to no gain, so its structure is the one to which the parallel start relaxed."]}}